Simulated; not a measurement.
{"formula": "WMoSe4", "space_group": "Cmm2", "property": "point defect", "of": {"defect": "interstitial Mo"}, "method": {"name": "HSE06 supercell at one k-point, with the atoms held where r²SCAN+rVV10 left them after a search in PBEsol, and corrected for its size, with a higher spin's energy counted from its closed shell's by a second code", "program": "VASP 6.6.1, with our DFT code for the band gap and the permittivities, our DFT code for the energy of a higher spin against its closed shell, and pydefect 0.10.1 for the correction", "known_error": "This sort of defect wasn't checked systematically, but donors' levels deeper than 0.1 eV were 0.3 eV from measured ones on average, and anion vacancies' 0.5 eV. None of those checks against measurement had a state whose energy was counted from its closed shell's by a second code, as one is here."}, "notes": ["Charges from +4 to −4 were calculated, in a supercell of 48 atoms whose images lie 10.1 Å apart. There, at one mean-value k-point, away from Γ, VASP relaxed 28 defect structures with PBEsol, and then, with r²SCAN+rVV10, the best at each charge that the defect held. A relaxation stops, often at its first step in the second functional, once it is predicted to gain under 4 meV more in the first or 8 meV in the second, and that gain is counted. One that runs out of steps may have up to 50 meV left. The size correction (after Kumagai and Oba) uses a static permittivity of 6.2 to 15.4 by axis.", "Where Mo has a partly filled d or f shell, its levels are less sure, since its structures and spins are r²SCAN's, and a hybrid too can misplace such a shell."], "caution": "Some of these results are doubtful; see the notes after them.", "structure": {"cell": {"a": 3.311, "b": 13.329, "c": 5.713}, "sites": [["W", "2a", 0, 0, 0], ["Mo", "2b", 0, 0.5, 0.4978], ["Se", "4e", 0, 0.1247, 0.3323], ["Se", "4e", 0, 0.3756, 0.8327]], "relaxed_in": "r²SCAN+rVV10", "starting_structure": "a calculated one from the Open Quantum Materials Database"}, "values": {"host_band_gap_eV": 1.5, "stable_charges": [2, 1, 0, -1], "transition_levels": [{"charges": "+2/+1", "above_valence_band_eV": 0.68, "below_conduction_band_eV": 0.82}, {"charges": "+1/0", "above_valence_band_eV": 1.19, "below_conduction_band_eV": 0.3}, {"charges": "0/-1", "above_valence_band_eV": 1.39, "below_conduction_band_eV": 0.11}]}, "ground_state": {"method": "r²SCAN+rVV10", "program": "our DFT code", "energy_above_hull_meV_per_atom": 6, "magnetic_order": "none"}, "notes_on_the_results": {"notes": ["VASP then ran HSE06 on seven of the defect's structures and on the perfect cell, with the atoms held. Those are the states that were stable in r²SCAN or might become so, and the hybrid hasn't tested any other charge. The valence-band top is the perfect cell's highest level, moved by r²SCAN's step from its k-point to the true top, and the gap of 1.5 eV is HSE06's by our DFT code. These values leave out spin–orbit coupling, which narrows the ground state's gap by 0.04 eV.", "As the Fermi level rises through the gap, the defect's charge goes from +2 to +1, then 0, then −1. (+2/+1) lies 0.68 eV above the valence-band top and 0.82 eV below the conduction-band bottom. (+1/0) lies 1.19 eV above the valence-band top and 0.30 eV below the conduction-band bottom. (0/−1) lies 1.39 eV above the valence-band top and 0.11 eV below the conduction-band bottom.", "At a charge of +2, with four unpaired electrons and 69% of the atoms' spin on one Mo, it has 6 Se at 2.44 to 2.91 Å. At a charge of +1, with one unpaired electron and 58% of the atoms' spin on one Mo, it has 6 Se at 2.41 to 2.93 Å. At a charge of 0, with two unpaired electrons and 49% of the atoms' spin on one Mo, it has 4 Se at 2.40 to 2.44 Å. At a charge of −1, with one unpaired electron and 68% of the atoms' spin on three Mo, it has 4 Se at 2.40 Å.", "Where a closed shell's last filled and first empty orbitals lay close in energy and were at least partly localised, our DFT code relaxed it in r²SCAN+rVV10 both without spin and as a triplet. For the charge of +2, where they lay 0.55 eV apart, the triplet was then relaxed in VASP too, and there it lies 0.12 eV lower than the closed shell, and so takes its place. So the spin at +2 is unsure in r²SCAN+rVV10. The same test on that triplet gave a quintet, which was then relaxed in VASP too, and there it lies 0.04 eV lower than the triplet, and so takes its place. So the spin at +2 is unsure in r²SCAN+rVV10. For the charge of 0, where they lay 0.36 eV apart, the triplet was then relaxed in VASP too, and there it lies 0.01 eV lower than the closed shell. So the spin at 0 is unsure in r²SCAN+rVV10. Our DFT code then ran HSE06 on both spins, each held at its own structure in r²SCAN+rVV10. The higher spin's energy is VASP's for the closed shell plus our DFT code's difference, and its atoms' spins are our DFT code's, by Hirshfeld's partition. In HSE06 the triplet at +2 is 0.16 eV lower than the closed shell. In HSE06 the quintet at +2 is 0.26 eV lower than the closed shell, and takes its place. In HSE06 the triplet at 0 is 0.03 eV lower than the closed shell, and takes its place. That is too near for HSE06 to settle the spin. No state with opposed spins and no net moment was sought.", "Each charge's spin was chosen in PBEsol, unless a triplet was run as above, and at a k-point that splits degenerate levels, so a higher one may be the true one. Only its likeliest places were calculated, so a lower one may have been missed. Only the nearest neighbours are listed, so longer bonds may be left out.", "The charge 0 is stable by only 0.10 eV, which is within this method's error, so it may not be stable at all. The level (0/−1) lies so near the conduction-band bottom that the charge −1 may not be stable.", "The remaining notes are on the crystal's structure and ground state.", "Another structure of this formula, one from the Materials Project in space group P-6m2, lies 5 meV per atom below the crystal.", "At its size, the gap in r²SCAN+rVV10 is typically 20 to 40% too narrow, by our tests, and can be under half the real one."]}, "run_times": {"this_property": ["Our DFT code, r²SCAN single point, 2 runs (6 atoms): 8 s (80 k-points) and 12 s (360 k-points) on 4 vCPUs (AMD EPYC).", "Our DFT code, r²SCAN single point with band energies, 4 runs (6 atoms): from 9 s (80 k-points, bands at 10 k-points) to 15 s (80 k-points, bands at 100 k-points) on 4 vCPUs (AMD EPYC), summing to 47 s.", "Our DFT code, HSE06 single point with band energies (6 atoms, 144 k-points, bands at 4 k-points): 81 s on 16 vCPUs (AMD EPYC).", "Our DFT code, r²SCAN DFPT Γ-point phonons, permittivity and Born charges with their ground state (6 atoms, 144 k-points, further k-points of its own for the field's response): 37 s on 16 vCPUs (AMD EPYC).", "pydefect, finite-size charge corrections, 45 runs: 2 to 4 s each on 4 vCPUs, summing to 1.7 min.", "Our DFT code, r²SCAN+rVV10 relaxation of a supercell's atoms, to compare its spins, 6 runs (49 atoms, 1 k-point): from 57 s (1 step) to 10 min (spin-polarised, 3 steps) on 4 vCPUs (Intel Xeon), summing to 27 min.", "Our DFT code, HSE06 single point of a supercell, to compare its spins, 5 runs (49 atoms, 1 k-point): from 3.0 min to 19 min (both of those: spin-polarised) on 4 vCPUs (Intel Xeon), summing to 40 min.", "Its runs, timed or not, include those on the perfect crystal, and the semilocal search for the defect's structures."]}}